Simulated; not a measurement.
{"fragment": "SiH2Cl2", "formula": "SiH2Cl2", "covered_by": "I*, 8 in the cell, or 5.9 a nm²", "face": "C54-TiSi₂(111)", "about": "Part of a network of reactions for the thermal atomic layer deposition of TiSi2 on itself. The slab was cut from the crystal at rev-vdW-DF2's lattice (a = 4.805, b = 8.267, c = 8.541 Å), and is 6.9 Å thick, with its lowest 42% of atoms held and Si outermost. In rev-vdW-DF2 it had the lowest surface energy of 26 endings of 9 low-index faces that aren't polar, each in its smallest cell, at chemical potentials midway between those of the film's equilibria with its two neighbouring solids. In rev-vdW-DF2's tests of this slab with Cl, CO and an adatom, a finer k-mesh than the energies' moved an energy of adsorption by up to 0.01 eV (1.1%), a wider cell (where the site was the same) by 0.006 eV (0.5%), and more held layers by 0.04 eV (3.5%), where the percentages are of those energies' mean size. The film is taken to be this form of the crystal, though it may grow in another, or be amorphous.", "method": "Plane-wave PAW DFT in our DFT code. rev-vdW-DF2 made the structures and vibrations, from starts that learned potentials proposed, and r²SCAN+rVV10, optB88-vdW and RPBE are single points on those structures. optB88-vdW is close kin to rev-vdW-DF2, so their agreement shows little. RPBE has no dispersion, so it binds large fragments too weakly, to the slab and to each other. A star marks what is adsorbed. Energies are electronic, with no zero-point energy unless they say so. PET-MAD ran with D3 dispersion. The slab is Ti24Si48, with its lowest 30 atoms held, in a cell of 1.36 nm² by 27.5 Å, with a dipole correction. Its k-mesh is 2×2 shifted for structures and 3×3 for energies, which are extrapolated from a Gaussian smearing of 0.2 eV. Each energy had a search for lower electronic states. rev-vdW-DF2's also tested for a magnet, and the other methods have spin only where it found one. In a bond or a structure the slab's atoms are marked (s) and the layer's (l), and z is from the slab's highest atom under the layer alone. Atoms count as bonded within 1.22 times the sum of their covalent radii plus 0.1 Å, and hollows of different stacking aren't told apart. Wavenumbers are with the slab held still, so by the reduced mass the stretch of a bond to one of its atoms is too low, by up to about half where that atom is much the lighter. The layer is held still too, so the stretch of a heavy atom's bond to one of its light atoms can be several times too low. The layer's copies are spectators, and whatever the equation names is added to them. Every structure has that same count, which stay whole on the slab but are arranged anew, and its energy is taken against the layer alone, as its own search arranged it, which needn't be the lowest way. What is added can squeeze the spectators into the rest of a small cell, which can cost more than on a wide face at this coverage. Only a metal atom that is added, bare or in a complex, may bond to spectators, and not if one of its ligands is their like. Any other bond to one counts as another species, and so as another step. Whether such a layer would form, or last at a process's temperature, isn't tested here.", "the_layer_alone_in_rev-vdW-DF2": {"copies_by_their_bonds": {"I to 1 Si and 1 Ti": 6, "I to 1 Si": 2}}, "known_errors": ["Against 9 binding energies of H, O and small molecules on Ru, Rh and Ir, derived from measurements, the mean absolute error was 0.33 eV (29% of the mean size) in rev-vdW-DF2, 0.49 (43%) in r²SCAN+rVV10, 0.33 (29%) in optB88-vdW and 0.29 (25%) in RPBE. In rev-vdW-DF2, all of them were too strong. RPBE's error is mostly that of NH₃ and two alkanes, which it binds too weakly or not at all. In rev-vdW-DF2, 7 differences between them of over 0.2 eV (0.61 on average) were 25% off, and 100% had the right sign. So rev-vdW-DF2 missed our pass mark (0.2 eV and 25%, with differences under 50% off and 85% right in sign). Trends between faces are barely tested. No measured case had a halogen, a precursor or a large ligand, or was on Mo or a compound.", "That check is of clean faces. Among spectators only two values were checked, water's binding among O on Ru and CO's barrier to burning among O on Rh (with 0.44 of a layer, against the measured 0.5), and the mean absolute error was 0.18 eV (20% of the mean size) in rev-vdW-DF2, 0.33 (37%) in r²SCAN+rVV10, 0.18 (21%) in optB88-vdW and 0.27 (30%) in RPBE. These are too few for a pass.", "A lower arrangement may exist. A fragment that is no step's reactant has seldom had such a start.", "Of 161 random states and tops on covered faces, a search twice as long from another seed found one lower by over 0.1 eV for 29 (18%), by 1.12 eV at most, and only a higher one for 25. It found one for 1 of the 2 that had none.", "In 14 random cases with no spin in the narrower cells, VASP's r²SCAN+rVV10 gave the saddles' heights over their two ends within 0.008 eV of this program's on average (1.0% of their mean size), and 0.04 eV at worst."], "search": "The learned potential PET-MAD relaxed 112 starts, and then 64 changes to the lowest. The starts brought the free molecule down onto the layer or into a hole in it, or took its poses from the clean face, so a lower form may lie behind a barrier. Some were set aside, as two spectators came within bonding distance (2 starts); one of the slab's atoms left its site (1 start). Another learned potential relaxed the lowest again. DFT relaxed 5 of the proposed structures. The given state is from one that was taken from the path of a step.", "reaction": "SiH2Cl2(g) → SiH2Cl2*", "its_energy_eV": {"covered": {"rev-vdW-DF2": -0.4, "r²SCAN+rVV10": -0.42, "optB88-vdW": -0.52, "RPBE": 0.23, "range": "0.75 eV, 191% of their mean size (0.12 eV without RPBE)", "signs": "differ, but only by RPBE's"}, "clean": {"rev-vdW-DF2": -0.46, "r²SCAN+rVV10": -0.47, "optB88-vdW": -0.42, "RPBE": 0.35}}, "rise_from_the_clean_face_eV": {"rev-vdW-DF2": 0.06, "r²SCAN+rVV10": 0.04, "optB88-vdW": -0.1, "RPBE": -0.12, "range": "0.18 eV, of values near zero (0.16 eV without RPBE)", "signs": "differ"}, "in_rev-vdW-DF2": {"bonded": "it lies clear of the slab", "bonded_on_the_clean_face": "Si to 2 Si and 1 Ti; H to 1 Si and 1 Ti", "bonds_to_the_slab_Å": "none, and the nearest contact is 3.11 Å", "own_bonds_Å": {"Cl1–Si2": 2.06, "Si2–H3": 1.49, "Si2–H4": 1.48, "Si2–Cl5": 2.06}, "bader_charge_e": -0.04, "bader_charges_e": {"Cl1": -0.75, "Si2": 2.74, "H3": -0.64, "H4": -0.63, "Cl5": -0.75}, "work_function_eV": {"the_layer_alone": 4.85, "with_it": 5.0}, "wavenumbers_cm-1": "22 28 32 42 53 95 180 494 545 577 683 822 902 2171 2211", "to_the_nearest_spectators_Å": ["Cl1–I(l) 3.91", "Cl5–I(l) 3.92", "Si2–I(l) 3.93"], "structure_Å": "Cl1 0.00 0.00 4.35; Si2 1.07 1.64 3.72; H3 0.94 1.78 2.25; H4 2.48 1.49 4.18; Cl5 0.28 3.33 4.60; I(l) -0.90 -1.19 0.74; I(l) 1.14 5.62 1.55; I(l) 2.75 -1.14 1.52"}, "notes": ["SiH2Cl2* is bound differently on the clean face (Si to 2 Si and 1 Ti; H to 1 Si and 1 Ti), so the two faces' values are of unlike states."], "doubts": ["Some of these results are doubtful; see the notes after them."], "notes_on_the_results": {"doubts": ["SiH2Cl2*, with the layer, moves an atom of the slab by about 1.21 Å, so it doesn't simply lie on the face as that was cut.", "In rev-vdW-DF2 2 of 5 starts of SiH2Cl2* on the clean face didn't stay as they were. The lowest of those became SiHCl2* + H*, 0.19 eV below the given state, which may be short-lived."]}, "run_times": ["a search for a fragment's layers with the learned potential PET-MAD (90 atoms): 1,979 s on 16 vCPUs (AMD EPYC).", "anneals by molecular dynamics, and relaxations with a learned potential, and not DFT (80 atoms): 102 s on one shared H100.", "relaxations with a learned potential, and not DFT, 2 runs (80 to 85 atoms): 1 to 2 s each on one shared H100.", "rev-vdW-DF2 relaxation of a slab in our DFT code, 10 runs (80 to 85 atoms): 59 to 299 s each on 16 vCPUs (AMD EPYC, Intel Xeon).", "rev-vdW-DF2 single point on a slab in our DFT code, with a search for lower electronic states, 6 runs (80 to 85 atoms): 22 to 300 s each on 16 vCPUs (AMD EPYC, Intel Xeon).", "a search for a fragment's poses with the learned potential PET-MAD (77 atoms): 497 s on 16 vCPUs (AMD EPYC).", "a search for a fragment's poses among spectators with the learned potential PET-MAD (85 atoms): 383 s on 16 vCPUs (AMD EPYC).", "r²SCAN+rVV10 single point on a slab in our DFT code, with a search for lower electronic states, 3 runs (80 to 85 atoms): 117 to 166 s each on 16 vCPUs (AMD EPYC).", "optB88-vdW single point on a slab in our DFT code, with a search for lower electronic states, 3 runs (80 to 85 atoms): 46 to 125 s each on 16 vCPUs (AMD EPYC, Intel Xeon).", "RPBE single point on a slab in our DFT code, with a search for lower electronic states, 3 runs (80 to 85 atoms): 54 to 167 s each on 16 vCPUs (AMD EPYC, Intel Xeon).", "rev-vdW-DF2 force constants of an adsorbate by finite differences in our DFT code (85 atoms): 548 s on 16 vCPUs (AMD EPYC)."]}